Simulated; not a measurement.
{"formula": "Co5Zn", "space_group": "C2/m", "property": "electric field gradients and quadrupole couplings", "method": {"name": "r²SCAN", "program": "dft", "known_error": "In our tests on 74 crystals, none a known magnet or with a U, 83 quadrupole couplings lay typically 10% from the measured ones, but small ones can be far off, and in four salts with nearly degenerate d orbitals Fe's Mössbauer splittings were mostly 1.6 to 3 times too large."}, "notes": ["The gradients are for atoms at rest. Vzz is the tensor's principal value of largest size. A coupling is the size of eQVzz/h, for the isotope's tabulated quadrupole moment Q (Stone, IAEA, INDC(NDS)-0833, 2021). A site's number counts its element's sites in the structure's order.", "The gradients are those of the magnetic state, whose order, uneven filling of the orbitals or slight distortion can give a site a gradient or an asymmetry that the structure's symmetry forbids. Where it makes a site's atoms differ, the largest is given. An NQR line leaves out the hyperfine field of that order, which would split it.", "The remaining notes are on the crystal's structure and ground state.", "r²SCAN puts the magnetic metals Cr, Fe and Co too low in energy beside many of their compounds, so one that has been made can seem unstable, most of all where that element is among its competing phases.", "r²SCAN can give a metal moments that are too large, or that the real one lacks, and can choose the wrong order."], "caution": "Some of these results are doubtful; see the notes after them.", "structure": {"cell": {"a": 10.595, "b": 2.544, "c": 5.138, "beta": 103.98}, "sites": [["Co", "2a", 0, 0, 0], ["Co", "4i", 0.3289, 0, 0.6699], ["Co", "4i", 0.3301, 0, 0.1591], ["Zn", "2c", 0, 0, 0.5]], "relaxed_in": "r²SCAN", "starting_structure": "a calculated one from the Alexandria database"}, "values": {"sites": {"Co1": {"Vzz_1e21_V_per_m2": 5.03, "asymmetry": 1.0, "isotope": "59Co", "quadrupole_coupling_size_MHz": 51.1, "highest_NQR_line_MHz": 9.77}, "Co2": {"Vzz_1e21_V_per_m2": 1.31, "asymmetry": 0.18, "Vzz_axis": "at 32° to its shortest bond (to Co)", "isotope": "59Co", "quadrupole_coupling_size_MHz": 13.3, "highest_NQR_line_MHz": 2.84}, "Co3": {"Vzz_1e21_V_per_m2": 1.52, "asymmetry": 0.4, "Vzz_axis": "at 34° to its shortest bond (to Co)", "isotope": "59Co", "quadrupole_coupling_size_MHz": 15.4, "highest_NQR_line_MHz": 3.25}, "Zn": {"Vzz_1e21_V_per_m2": 1.85, "asymmetry": 0.42, "isotope": "67Zn", "quadrupole_coupling_size_MHz": 5.45, "highest_NQR_line_MHz": 1.58}}}, "ground_state": {"method": "r²SCAN", "program": "dft", "energy_above_hull_meV_per_atom": 48, "magnetic_order": "ferromagnetic"}, "notes_on_the_results": {"notes": ["By Löwdin's projections, Co1's d orbitals hold 7.76 electrons, and dxy + dx²−y² − (dxz + dyz)/2 − dz² is +0.12, with z along the axis of Vzz; Co2's d orbitals hold 7.81 electrons, and dxy + dx²−y² − (dxz + dyz)/2 − dz² is −0.02, with z along the axis of Vzz; Co3's d orbitals hold 7.80 electrons, and dxy + dx²−y² − (dxz + dyz)/2 − dz² is −0.01, with z along the axis of Vzz. These counts move charge from anions to cations, so they compare only between sites with like neighbours, and to about 0.03 electron. A positive imbalance makes Vzz more positive, but uneven p orbitals, which aren't counted, often outweigh it.", "At Zn, a coarser mesh of k-points may change the gradient by up to a quarter, or by 0.04 × 10²¹ V/m² where it is small.", "Where the asymmetry is near 1, Vzz's sign and axis say little."]}, "run_times": {"this_property": ["r²SCAN single point with electric field gradients, 2 runs (6 atoms, spin-polarised): 1.8 min (3,000 k-points) and 2.7 min (6,144 k-points) on 16 vCPUs (AMD EPYC).", "r²SCAN single point (6 atoms, 1,280 k-points, spin-polarised): 43 s on 16 vCPUs (AMD EPYC).", "Together these used 83 vCPU-minutes."]}}